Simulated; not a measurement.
{"formula": "In2NbCl6", "space_group": "P2_1/c", "property": "electric field gradients and quadrupole couplings", "method": {"name": "r²SCAN+rVV10", "program": "dft", "known_error": "In our tests on 74 crystals, none a known magnet or with a U, 83 quadrupole couplings lay typically 10% from the measured ones, but small ones can be far off, and in four salts with nearly degenerate d orbitals Fe's Mössbauer splittings were mostly 1.6 to 3 times too large."}, "notes": ["The gradients are for atoms at rest. Vzz is the tensor's principal value of largest size. A coupling is the size of eQVzz/h, for the isotope's tabulated quadrupole moment Q (Stone, IAEA, INDC(NDS)-0833, 2021). A site's number counts its element's sites in the structure's order.", "Spin–orbit coupling is left out, which can move the gradients at and beside In. In our tests it moved some heavy elements' by next to nothing, and Bi's in Bi₂Se₃ by over half.", "The gradients are those of the magnetic state, whose order, uneven filling of the orbitals or slight distortion can give a site a gradient or an asymmetry that the structure's symmetry forbids. Where it makes a site's atoms differ, the largest is given. An NQR line leaves out the hyperfine field of that order, which would split it.", "The remaining notes are on the crystal's structure and ground state.", "Without a U, the gap in r²SCAN+rVV10 of a compound with moments on an open d shell can be several times too narrow.", "r²SCAN+rVV10 can choose the wrong magnetic order, or give one to a crystal that really has none."], "caution": "The crystal's structure or ground state is in some doubt; see the notes after the results.", "structure": {"cell": {"a": 6.82, "b": 6.76, "c": 12.312, "beta": 122.67}, "sites": [["In", "4e", 0.2649, 0.0306, 0.7637], ["Nb", "2a", 0, 0, 0], ["Cl", "4e", 0.2079, -0.0023, 0.2358], ["Cl", "4e", 0.2075, 0.712, 0.0083], ["Cl", "4e", 0.3047, 0.2028, 0.0104]], "relaxed_in": "r²SCAN+rVV10", "starting_structure": "a calculated one from the Alexandria database"}, "values": {"sites": {"In": {"Vzz_1e21_V_per_m2": 2.33, "asymmetry": 0.49, "isotope": "115In", "quadrupole_coupling_size_MHz": 43.5, "highest_NQR_line_MHz": 7.11}, "Nb": {"Vzz_1e21_V_per_m2": 9.89, "asymmetry": 0.12, "isotope": "93Nb", "quadrupole_coupling_size_MHz": 76.5, "highest_NQR_line_MHz": 12.7}, "Cl1": {"Vzz_1e21_V_per_m2": 5.27, "asymmetry": 0.57, "Vzz_axis": "towards a neighbouring Nb", "isotope": "35Cl", "quadrupole_coupling_size_MHz": 10.4, "highest_NQR_line_MHz": 5.47}, "Cl2": {"Vzz_1e21_V_per_m2": 4.22, "asymmetry": 0.45, "Vzz_axis": "towards a neighbouring Nb", "isotope": "35Cl", "quadrupole_coupling_size_MHz": 8.33, "highest_NQR_line_MHz": 4.3}, "Cl3": {"Vzz_1e21_V_per_m2": 5.65, "asymmetry": 0.26, "Vzz_axis": "towards a neighbouring Nb", "isotope": "35Cl", "quadrupole_coupling_size_MHz": 11.2, "highest_NQR_line_MHz": 5.64}}}, "ground_state": {"method": "r²SCAN+rVV10", "program": "dft", "energy_above_hull_meV_per_atom": 47, "magnetic_order": "antiferromagnetic", "kind_of_order_is_decided_in_this_method": false}, "notes_on_the_results": {"notes": ["By Löwdin's projections, Cl1's p orbital along the axis of Vzz holds 1.73 electrons, and the two across it 1.82 each on average; Cl2's p orbital along the axis of Vzz holds 1.73 electrons, and the two across it 1.80 each on average; Cl3's p orbital along the axis of Vzz holds 1.73 electrons, and the two across it 1.82 each on average. These counts move charge from anions to cations, so they compare only between sites with like neighbours, and to about 0.03 electron. In our tests an imbalance of under 0.2 electron followed the gradient poorly.", "The remaining notes are on the crystal's structure and ground state.", "The crystal's relaxation moved far from the starting structure.", "The magnetic order is undecided, since the lowest states are too close to rank with confidence.", "The gap depends on the order: in r²SCAN+rVV10 and on the same k-points, another state, with a net moment of 1.0 μB per formula unit, has a gap that is 0.23 eV narrower."]}, "run_times": {"this_property": ["r²SCAN+rVV10 single point with electric field gradients (36 atoms, 48 k-points, spin-polarised): 1.8 min on 16 vCPUs (Intel Xeon).", "r²SCAN+rVV10 single point (36 atoms, 48 k-points, spin-polarised): 2.6 min on 16 vCPUs (Intel Xeon).", "Together these used 70 vCPU-minutes."]}}